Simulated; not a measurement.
{"material": "amorphous Si₆₆Al₂₆Ba₈ oxynitride with 34% N", "nominal_atomic_percent": {"Al": 10.28, "Ba": 3.16, "N": 20.56, "O": 39.91, "Si": 26.09}, "how_its_cells_were_made": "The learned potential PET-MAD-S 1.6 cooled 6 melts of about 98 atoms (starting temperature 3700 to 4300 K) at 82 to 95 K/ps, with its pressure corrected to DFT's, to 45% of their starting temperature, and then to 300 K in a few ps. VASP, in r²SCAN+rVV10 without spin, then relaxed each glass's atoms and volume at 0 K. Springs kept the hot anions from pairing. So fast a quench leaves more disorder than a real glass has, and the composition may really crystallise or unmix.", "cell": "Number 3 of 6. One cell's values scatter about the glass's.", "atoms_in_the_cell": {"Al": 10, "Ba": 3, "N": 20, "O": 40, "Si": 26}, "structure": {"method": "A learned potential's quench, last relaxed in r²SCAN+rVV10 by our DFT code.", "cubic_cell_side_angstrom": 10.935, "positions_angstrom": {"Al": [[2.81, 1.39, 3.24], [0.32, 0.06, 1.93], [7.7, 6.36, 9.97], [10.65, 2.56, 2.57], [1.88, 6.44, 2.39], [8.27, 9.19, 9.01], [2.99, 10.7, 8.3], [5.06, 3.06, 4.72], [1.51, 6.37, 9.28], [5.19, 6.93, 2.75]], "Ba": [[9.09, 7.3, 3.13], [9.57, 0.21, 5.67], [5.54, 10.56, 3.0]], "N": [[1.14, 4.94, 10.37], [3.66, 6.01, 2.34], [9.75, 1.16, 1.5], [0.12, 6.59, 8.12], [9.98, 8.81, 9.57], [0.89, 10.06, 0.56], [8.26, 2.39, 10.41], [9.56, 7.47, 5.78], [8.28, 7.18, 8.32], [6.69, 4.86, 10.18], [9.49, 6.12, 10.52], [10.33, 3.7, 1.17], [3.39, 3.16, 2.66], [0.22, 2.2, 10.01], [10.55, 4.82, 5.74], [4.13, 9.19, 8.81], [3.05, 0.98, 6.91], [3.0, 2.77, 10.77], [5.46, 2.53, 0.3], [1.18, 10.6, 8.8]], "O": [[6.32, 3.15, 3.56], [1.51, 8.03, 10.29], [4.81, 10.08, 5.68], [3.52, 9.38, 0.49], [8.3, 9.51, 7.24], [5.78, 10.17, 0.22], [7.6, 3.93, 1.54], [4.27, 7.7, 6.61], [4.14, 0.67, 9.56], [5.77, 2.57, 6.17], [7.3, 8.13, 10.37], [4.23, 4.6, 4.72], [1.93, 8.16, 2.21], [2.15, 3.17, 8.42], [10.14, 10.09, 3.01], [6.55, 5.86, 3.02], [2.02, 3.44, 5.8], [3.01, 6.56, 8.58], [7.59, 10.68, 9.62], [1.12, 1.46, 2.67], [9.54, 0.79, 8.51], [6.8, 8.01, 5.88], [8.02, 9.76, 1.48], [10.19, 2.65, 4.23], [1.75, 5.0, 3.73], [2.53, 10.85, 4.34], [7.9, 0.39, 3.59], [1.42, 6.37, 5.86], [5.45, 6.47, 8.61], [0.49, 1.73, 7.19], [6.07, 8.08, 1.72], [7.18, 1.85, 8.07], [3.73, 0.9, 1.77], [6.83, 4.52, 7.51], [0.26, 6.15, 1.75], [4.8, 3.53, 8.75], [8.52, 4.64, 3.94], [4.96, 8.09, 4.06], [4.23, 1.5, 4.5], [8.45, 3.0, 6.1]], "Si": [[8.09, 1.18, 9.2], [2.03, 8.86, 0.79], [4.21, 7.52, 8.22], [1.58, 3.33, 9.99], [10.76, 6.47, 6.45], [6.82, 9.01, 0.68], [7.16, 4.37, 3.03], [3.44, 4.68, 3.33], [1.27, 4.83, 5.32], [9.4, 3.81, 5.05], [0.51, 9.47, 9.93], [3.93, 2.46, 1.25], [4.4, 2.41, 9.87], [6.97, 3.42, 0.14], [7.05, 3.01, 6.95], [8.24, 7.93, 6.74], [9.82, 2.38, 0.21], [4.45, 10.03, 10.27], [3.63, 0.3, 5.47], [5.81, 4.86, 8.74], [0.18, 1.09, 8.69], [9.84, 7.14, 9.12], [8.83, 10.9, 2.38], [10.7, 5.22, 0.46], [2.0, 2.36, 7.03], [5.24, 8.44, 5.59]]}}, "density": {"method": "The volume that VASP's r²SCAN+rVV10 gave after the learned potential's quench.", "known_error": "It was 4% from the measured density (root mean square) in 45 oxide glasses and dense films.", "g_per_cm3": 2.96}, "thermal_conductivity": {"method": "Calculated by the harmonic theory of Allen and Feldman, in r²SCAN+rVV10 without spin, by our plane-wave PAW DFT code. That relaxed the cell's atoms again at its volume, to 0.003 eV/Å, and found its force constants by perturbation theory, at 500 eV and Γ. They were interpolated to 4×4×4 wavevectors, with the long-ranged forces of the Born charges. A mode's diffusivity sums its couplings to the others by the heat flux, and we gave that sum's delta function a Gaussian's standard deviation of 1.6 meV, which is four spacings of the lower half of the modes. The modes have Bose–Einstein statistics, and the structure is frozen at every temperature. Anharmonicity, the long free paths of sound waves, any electrons' heat and a film's interfaces are left out.", "known_error": "It usually reads low, and it failed its check on films. For about 55 bulk oxide glasses at room temperature, it gave a median 0.8 of the measured value, and 0.65 to 1.1 for eight in ten. About a quarter of those were measured as diffusivities, which we multiplied by our own heat capacities. For 19 oxide and nitride films the median was 0.8 too, but that range was 0.5 to 1.6, and it predicted the changes between one laboratory's films no better than assuming none. In–Zn and In–Ga–Zn oxides read 0.45 to 0.75, and no oxide of Hf or Zr could be checked. Other temperatures are nearly unchecked, and the cold values can be much lower still, as Si₃N₄'s was at 100 K.", "at_300_k_w_per_m_k": 1.01, "along_x_y_and_z_at_300_k_w_per_m_k": [1.06, 0.989, 0.987], "by_temperature_w_per_m_k": {"100 K": 0.435, "150 K": 0.652, "200 K": 0.811, "250 K": 0.926, "300 K": 1.01, "400 K": 1.13, "500 K": 1.2, "600 K": 1.24}}, "dielectric_response": {"method": "Perturbation theory in r²SCAN+rVV10 by our DFT code, on a shifted 2×2×2 mesh, with the ions' part from the harmonic modes at Γ. One soft mode can dominate that part in a cell.", "known_error": "These weren't themselves checked against measurements. In 356 oxide cells both constants were a median 2% above those of a method in VASP, whose static constant erred by about 25% against measured oxides. That one was 1.6 to 1.8 times too high for five of nine films with much La or Zr, and only 0.4 to 0.6 of the four highest measured constants, those of Nb₂O₅, SrTa₂O₆, LaLuO₃ and a bismuth borate.", "electronic_dielectric_constant": 2.88, "static_dielectric_constant": 6.68, "mean_born_charges_e": {"Al": 2.67, "Ba": 2.69, "N": -2.16, "O": -1.82, "Si": 3.13}}, "run_times": ["r²SCAN+rVV10 relaxation, perturbation theory with a field and Allen–Feldman sums in our DFT code (99 atoms): 374 s on 16 vCPUs (AMD EPYC)."]}